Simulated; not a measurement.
{"formula": "LaMnO3", "space_group": "Pnma", "property": "magnetic moments under pressure", "method": {"name": "r²SCAN+U (U = 1.7 eV on Mn), from cells of slightly less and more volume with the shape and atoms relaxed, at 0 K", "program": "dft", "known_error": "In our tests of r²SCAN on three strongly magnetic metals, the net moment's fall with pressure was within 12% of the measured one in two of them, but three times too small in YFe₂, and in 29 crystals whose d ln m/d ln V was 1 or more, another meta-GGA found no magnetic order in half, and typically differed by a factor of two in the rest."}, "notes": ["The remaining notes are on the crystal's structure and ground state.", "r²SCAN+U can choose the wrong magnetic order, or give one to a crystal that really has none."], "caution": "Some of these results are doubtful; see the notes after them.", "values": {"hydrostatic_bulk_modulus_GPa": 161}, "measured": ["The measured bulk modulus is 108 GPa (quoted by Wu et al., arXiv:1403.7998, 2014).", "Crystals usually soften as they warm, so a modulus that is measured at room temperature tends to lie below the true one at 0 K.", "Measured: bulk modulus 97 GPa (XRD equation of state)."], "structure": {"cell": {"a": 5.56, "b": 7.865, "c": 5.548}, "sites": [["La", "4c", 0.0297, 0.25, 0.4934], ["Mn", "4a", 0, 0, 0], ["O", "4c", 0.4876, 0.25, 0.5728], ["O", "8d", 0.2181, 0.5391, 0.722]], "relaxed_in": "r²SCAN+U (U = 1.7 eV on Mn)", "starting_structure": "a measured one from the Crystallography Open Database"}, "ground_state": {"method": "r²SCAN+U", "program": "dft", "energy_above_hull_meV_per_atom": 0, "magnetic_order": "ferromagnetic", "kind_of_order_is_decided_in_this_method": false}, "notes_on_the_results": {"notes": ["With 2% less and more volume (steps of 0.02 in ln V), and the shape and atoms relaxed, in the same magnetic order, the pressure changes by +3.43 and −3.03 GPa, which is a bulk modulus of 161 GPa. Each 1% of volume changes a by 0.48%, b by 0.33% and c by 0.20%.", "The integral of the spin density's size, which is 0.86 μB per atom, changes by −0.57% when squeezed and by +0.54% when stretched, so d ln m/d ln V is 0.28. The net moment doesn't change.", "Its elastic constants didn't settle whether the structure is mechanically stable, and these results are for it with its symmetry kept.", "The remaining notes are on the crystal's structure and ground state.", "A state with opposed spins, which keeps the starting structure's unequal bonds, lies a little higher, and the real crystal may be in it.", "The crystal comes out as a metal with its U, which suits insulators: a U favours moments, and an order of charges or orbitals that would open a gap can be missed."]}, "run_times": {"this_property": ["r²SCAN+U relaxation in a fixed cell, 8 runs (20 atoms, 392 k-points, spin-polarised): from 31 s (1 step) to 88 s (4 steps) on 16 vCPUs (AMD EPYC), summing to 8.7 min."]}}